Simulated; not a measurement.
{"series": "SH, at the dangling bond that H106 leaves in a stack of SiO₂ on Si(001) (model 3), and in stacks of the same bonding, by the channel's share of Ge", "what_changes": "the channel's share of Ge", "about": "These values are gathered from the members' own records, and the series may have further members that aren't given here. A pair of members is compared in the methods that have both. The methods disagree on it if two put it in opposite orders, each by more than any stated margin, and it's otherwise too close to tell if one is within that margin. Signs are counted likewise. A percentage is null where the mean size is within the margin. Agreement between methods doesn't show that they're right.", "quantities": [{"quantity": "the binding energy against the free atoms or radicals, in eV, with the Fermi level at mid-gap in the material that each member names", "methods_and_checks": [{"for": ["0%: a dangling bond on Si, backed by three Si (a centre of the Pb family), with Si"], "about": "Plane-wave PAW DFT, with waves that fade out about a cutoff of 510 eV and end at 561, the one k-point (¼, ¼, ¼) and 0.01 eV of Gaussian smearing. The meta-GGA r²SCAN and the screened hybrid HSE06 each relaxed all the atoms, at a fixed lattice. The learned potential PET-MAD proposed the forms. Each defect is in its lowest held charge, and a group such as OH is whole unless a note says otherwise. A layer's band edges are calculated apart, in the same functional on a k-mesh, and lined up by the potential at its inner atoms. They are the bulk material's, and lack a thin layer's confinement, though a monolayer's are those of the lone sheet. A crystal's have r²SCAN's shift from spin–orbit coupling, which nothing else has, and a glass's lie in the tails of its bands. Against 10 measured activation energies of H₂'s reaction with dangling bonds and of the H's loss, with zero-point terms, HSE06 was 0.35 eV off on average (16% of their size). That missed our marks, but beat predicting no change between like cases. The others' mean misses were: HISS 0.36 eV (17%), r²SCAN 0.39 eV (18%). At the Si and Ge of a channel, its barriers counted from H₂ in the gas were on average 0.33 eV too low (21%), and its energies to free an H atom 0.48 eV too high (18%). Some of the measured barriers count from H₂ dissolved in the oxide, which could move that first error by 0.1 eV (6%) either way. Those are all in Si, SiGe, SiC or SiO₂, and no other material's, passivant's or step's energy was checked. r²SCAN's anharmonic X–H stretches were on average 2.6% from 12 measured ones, some of them on free surfaces. That failed our check, as it did no better between like cases than predicting no change. Against 10 measured levels of dangling bonds at Si and SiC under SiO₂, HSE06 was 0.58 eV off on average (28% of the gap). That failed our check, as it did no better between like cases than predicting no change. On Si its +1/0 levels were on average 0.31 eV too low (28%), and its 0/−1 levels 0.13 eV too high (12%). On SiC those of a C adatom over a second-layer C, which may not be the measured centre, were 2.01 eV too high (62%). Against 46 measured levels of main-group defects in bulk crystals, placed in the middle of such stacks' channels, HSE06 gave a value for 43, and was 0.13 eV off on average (7% of the gap). That missed our marks, but beat predicting no change between like cases. Against 24 measured levels of transition metals placed likewise, HSE06 was 0.18 eV off on average (13% of the gap). That passed our check. Against 9 measured levels in insulators, which are less surely assigned, HSE06 gave a value for 7, and was 0.54 eV off on average (8% of the insulator's calculated gap), mostly too low. That missed our marks, but beat predicting no change between like cases. Against 36 measured valence offsets at insulators, HSE06 was 0.73 eV off on average (36% of their size), mostly too low. That missed our marks, but beat predicting no change between like cases. HSE06's isotropic hyperfine couplings were a median of 22% from 9 measured ones. That missed our marks, but beat predicting no change between like cases. For SiO₂ on Si(001) (model 3), the HSE06 barrier for holes from Si into amorphous SiO₂, as a mean over its interfaces, is 0.69 eV (15%) under the median of 4 laboratories' measurements. For SiO₂ on Si(001) (model 3), the HSE06 barrier for electrons from the valence edge of Si into amorphous SiO₂, as a mean over its interfaces, is 0.55 eV (13%) under the median of 2 laboratories' measurements. On SiO₂ on Si(001) (model 3): The disorder of so small a cell leaves a built-in field of about 0.5 V/nm in the film, in HSE06, which shifts its levels with depth."}, {"for": ["25%: a dangling bond on Si, backed by two Si and one Ge (a centre of the Pb family), with Si₀.₇₅Ge₀.₂₅"], "about": "Plane-wave PAW DFT, with waves that fade out about a cutoff of 510 eV and end at 561, the one k-point (¼, ¼, ¼) and 0.01 eV of Gaussian smearing. The meta-GGA r²SCAN and the screened hybrid HSE06 each relaxed all the atoms, at a fixed lattice. The learned potential PET-MAD proposed the forms. Each defect is in its lowest held charge, and a group such as OH is whole unless a note says otherwise. A layer's band edges are calculated apart, in the same functional on a k-mesh, and lined up by the potential at its inner atoms. They are the bulk material's, and lack a thin layer's confinement, though a monolayer's are those of the lone sheet. A crystal's have r²SCAN's shift from spin–orbit coupling, which nothing else has, and a glass's lie in the tails of its bands. Against 10 measured activation energies of H₂'s reaction with dangling bonds and of the H's loss, with zero-point terms, HSE06 was 0.35 eV off on average (16% of their size). That missed our marks, but beat predicting no change between like cases. The others' mean misses were: HISS 0.36 eV (17%), r²SCAN 0.39 eV (18%). At the Si and Ge of a channel, its barriers counted from H₂ in the gas were on average 0.33 eV too low (21%), and its energies to free an H atom 0.48 eV too high (18%). Some of the measured barriers count from H₂ dissolved in the oxide, which could move that first error by 0.1 eV (6%) either way. Those are all in Si, SiGe, SiC or SiO₂, and no other material's, passivant's or step's energy was checked. r²SCAN's anharmonic X–H stretches were on average 2.6% from 12 measured ones, some of them on free surfaces. That failed our check, as it did no better between like cases than predicting no change. Against 10 measured levels of dangling bonds at Si and SiC under SiO₂, HSE06 was 0.58 eV off on average (28% of the gap). That failed our check, as it did no better between like cases than predicting no change. On Si its +1/0 levels were on average 0.31 eV too low (28%), and its 0/−1 levels 0.13 eV too high (12%). On SiC those of a C adatom over a second-layer C, which may not be the measured centre, were 2.01 eV too high (62%). Against 46 measured levels of main-group defects in bulk crystals, placed in the middle of such stacks' channels, HSE06 gave a value for 43, and was 0.13 eV off on average (7% of the gap). That missed our marks, but beat predicting no change between like cases. Against 24 measured levels of transition metals placed likewise, HSE06 was 0.18 eV off on average (13% of the gap). That passed our check. Against 9 measured levels in insulators, which are less surely assigned, HSE06 gave a value for 7, and was 0.54 eV off on average (8% of the insulator's calculated gap), mostly too low. That missed our marks, but beat predicting no change between like cases. Against 36 measured valence offsets at insulators, HSE06 was 0.73 eV off on average (36% of their size), mostly too low. That missed our marks, but beat predicting no change between like cases. HSE06's isotropic hyperfine couplings were a median of 22% from 9 measured ones. That missed our marks, but beat predicting no change between like cases. On SiO₂ on strained Si₀.₇₅Ge₀.₂₅(001): The disorder of so small a cell leaves a built-in field of about 0.5 V/nm in the film, in HSE06, which shifts its levels with depth. The alloy's order has two planes of pure Si and two of half Ge in turn, which a trend with depth will follow. The three planes beside interface 2 have no Ge."}, {"for": ["50%: a dangling bond on Si, backed by two Si and one Ge (a centre of the Pb family), with Si₀.₅Ge₀.₅"], "about": "Plane-wave PAW DFT, with waves that fade out about a cutoff of 510 eV and end at 561, the one k-point (¼, ¼, ¼) and 0.01 eV of Gaussian smearing. The meta-GGA r²SCAN and the screened hybrid HSE06 each relaxed all the atoms, at a fixed lattice. The learned potential PET-MAD proposed the forms. Each defect is in its lowest held charge, and a group such as OH is whole unless a note says otherwise. A layer's band edges are calculated apart, in the same functional on a k-mesh, and lined up by the potential at its inner atoms. They are the bulk material's, and lack a thin layer's confinement, though a monolayer's are those of the lone sheet. A crystal's have r²SCAN's shift from spin–orbit coupling, which nothing else has, and a glass's lie in the tails of its bands. Against 10 measured activation energies of H₂'s reaction with dangling bonds and of the H's loss, with zero-point terms, HSE06 was 0.35 eV off on average (16% of their size). That missed our marks, but beat predicting no change between like cases. The others' mean misses were: HISS 0.36 eV (17%), r²SCAN 0.39 eV (18%). At the Si and Ge of a channel, its barriers counted from H₂ in the gas were on average 0.33 eV too low (21%), and its energies to free an H atom 0.48 eV too high (18%). Some of the measured barriers count from H₂ dissolved in the oxide, which could move that first error by 0.1 eV (6%) either way. Those are all in Si, SiGe, SiC or SiO₂, and no other material's, passivant's or step's energy was checked. r²SCAN's anharmonic X–H stretches were on average 2.6% from 12 measured ones, some of them on free surfaces. That failed our check, as it did no better between like cases than predicting no change. Against 10 measured levels of dangling bonds at Si and SiC under SiO₂, HSE06 was 0.58 eV off on average (28% of the gap). That failed our check, as it did no better between like cases than predicting no change. On Si its +1/0 levels were on average 0.31 eV too low (28%), and its 0/−1 levels 0.13 eV too high (12%). On SiC those of a C adatom over a second-layer C, which may not be the measured centre, were 2.01 eV too high (62%). Against 46 measured levels of main-group defects in bulk crystals, placed in the middle of such stacks' channels, HSE06 gave a value for 43, and was 0.13 eV off on average (7% of the gap). That missed our marks, but beat predicting no change between like cases. Against 24 measured levels of transition metals placed likewise, HSE06 was 0.18 eV off on average (13% of the gap). That passed our check. Against 9 measured levels in insulators, which are less surely assigned, HSE06 gave a value for 7, and was 0.54 eV off on average (8% of the insulator's calculated gap), mostly too low. That missed our marks, but beat predicting no change between like cases. Against 36 measured valence offsets at insulators, HSE06 was 0.73 eV off on average (36% of their size), mostly too low. That missed our marks, but beat predicting no change between like cases. HSE06's isotropic hyperfine couplings were a median of 22% from 9 measured ones. That missed our marks, but beat predicting no change between like cases. For SiO₂ on strained Si₀.₅Ge₀.₅(001), the HSE06 barrier for electrons from Si₀.₅Ge₀.₅ into amorphous SiO₂, as a mean over its interfaces, is 0.70 eV (23%) under one laboratory's measurement. On SiO₂ on strained Si₀.₅Ge₀.₅(001): The disorder of so small a cell leaves a built-in field of about 0.5 V/nm in the film, in HSE06, which shifts its levels with depth."}], "members": [{"member": "0%: a dangling bond on Si, backed by three Si (a centre of the Pb family), with Si", "note": "The stack was built round an H atom at this site, so a larger passivant may have less room than one that was there as the insulator grew.", "HSE06": 2.88, "HISS": 2.93, "r²SCAN": 3.02}, {"member": "25%: a dangling bond on Si, backed by two Si and one Ge (a centre of the Pb family), with Si₀.₇₅Ge₀.₂₅", "note": "The stack was built round an H atom at this site, so a larger passivant may have less room than one that was there as the insulator grew.", "HSE06": 2.87, "HISS": 2.93, "r²SCAN": 3.01}, {"member": "50%: a dangling bond on Si, backed by two Si and one Ge (a centre of the Pb family), with Si₀.₅Ge₀.₅", "note": "At mid-gap HSE06 has the charge −1 when bare, and 0 with the passivant. The stack was built round an H atom at this site, so a larger passivant may have less room than one that was there as the insulator grew.", "HSE06": 2.79, "HISS": 2.93, "r²SCAN": 2.88}], "agreement": {"margin": 0.05, "all methods": {"on_each_member's_sign": {"agree": 3, "disagree": 0}, "on_each_pair's_order": {"agree": 0, "disagree": 0, "too_close_to_tell": 3}}, "HISS against HSE06": {"on_each_member's_sign": {"agree": 3, "disagree": 0}, "on_each_pair's_order": {"agree": 0, "disagree": 0, "too_close_to_tell": 3}, "mean_difference": 0.0833, "mean_absolute_difference_as_percent_of_the_mean_size": 2.9, "mean_absolute_difference_in_changes_between_members_as_percent_of_their_mean_size": 100.0}, "r²SCAN against HSE06": {"on_each_member's_sign": {"agree": 3, "disagree": 0}, "on_each_pair's_order": {"agree": 2, "disagree": 0, "too_close_to_tell": 1}, "mean_difference": 0.123, "mean_absolute_difference_as_percent_of_the_mean_size": 4.3, "mean_absolute_difference_in_changes_between_members_as_percent_of_their_mean_size": 55.6}}}, {"quantity": "the energy that passivation takes up, in eV, with atoms exchanged with their elements and the Fermi level at mid-gap in the material that each member names", "methods_and_checks": [{"for": ["0%: a dangling bond on Si, backed by three Si (a centre of the Pb family), with Si"], "about": "Plane-wave PAW DFT, with waves that fade out about a cutoff of 510 eV and end at 561, the one k-point (¼, ¼, ¼) and 0.01 eV of Gaussian smearing. The meta-GGA r²SCAN and the screened hybrid HSE06 each relaxed all the atoms, at a fixed lattice. The learned potential PET-MAD proposed the forms. Each defect is in its lowest held charge, and a group such as OH is whole unless a note says otherwise. A layer's band edges are calculated apart, in the same functional on a k-mesh, and lined up by the potential at its inner atoms. They are the bulk material's, and lack a thin layer's confinement, though a monolayer's are those of the lone sheet. A crystal's have r²SCAN's shift from spin–orbit coupling, which nothing else has, and a glass's lie in the tails of its bands. Against 10 measured activation energies of H₂'s reaction with dangling bonds and of the H's loss, with zero-point terms, HSE06 was 0.35 eV off on average (16% of their size). That missed our marks, but beat predicting no change between like cases. The others' mean misses were: HISS 0.36 eV (17%), r²SCAN 0.39 eV (18%). At the Si and Ge of a channel, its barriers counted from H₂ in the gas were on average 0.33 eV too low (21%), and its energies to free an H atom 0.48 eV too high (18%). Some of the measured barriers count from H₂ dissolved in the oxide, which could move that first error by 0.1 eV (6%) either way. Those are all in Si, SiGe, SiC or SiO₂, and no other material's, passivant's or step's energy was checked. r²SCAN's anharmonic X–H stretches were on average 2.6% from 12 measured ones, some of them on free surfaces. That failed our check, as it did no better between like cases than predicting no change. Against 10 measured levels of dangling bonds at Si and SiC under SiO₂, HSE06 was 0.58 eV off on average (28% of the gap). That failed our check, as it did no better between like cases than predicting no change. On Si its +1/0 levels were on average 0.31 eV too low (28%), and its 0/−1 levels 0.13 eV too high (12%). On SiC those of a C adatom over a second-layer C, which may not be the measured centre, were 2.01 eV too high (62%). Against 46 measured levels of main-group defects in bulk crystals, placed in the middle of such stacks' channels, HSE06 gave a value for 43, and was 0.13 eV off on average (7% of the gap). That missed our marks, but beat predicting no change between like cases. Against 24 measured levels of transition metals placed likewise, HSE06 was 0.18 eV off on average (13% of the gap). That passed our check. Against 9 measured levels in insulators, which are less surely assigned, HSE06 gave a value for 7, and was 0.54 eV off on average (8% of the insulator's calculated gap), mostly too low. That missed our marks, but beat predicting no change between like cases. Against 36 measured valence offsets at insulators, HSE06 was 0.73 eV off on average (36% of their size), mostly too low. That missed our marks, but beat predicting no change between like cases. HSE06's isotropic hyperfine couplings were a median of 22% from 9 measured ones. That missed our marks, but beat predicting no change between like cases. For SiO₂ on Si(001) (model 3), the HSE06 barrier for holes from Si into amorphous SiO₂, as a mean over its interfaces, is 0.69 eV (15%) under the median of 4 laboratories' measurements. For SiO₂ on Si(001) (model 3), the HSE06 barrier for electrons from the valence edge of Si into amorphous SiO₂, as a mean over its interfaces, is 0.55 eV (13%) under the median of 2 laboratories' measurements. On SiO₂ on Si(001) (model 3): The disorder of so small a cell leaves a built-in field of about 0.5 V/nm in the film, in HSE06, which shifts its levels with depth."}, {"for": ["25%: a dangling bond on Si, backed by two Si and one Ge (a centre of the Pb family), with Si₀.₇₅Ge₀.₂₅"], "about": "Plane-wave PAW DFT, with waves that fade out about a cutoff of 510 eV and end at 561, the one k-point (¼, ¼, ¼) and 0.01 eV of Gaussian smearing. The meta-GGA r²SCAN and the screened hybrid HSE06 each relaxed all the atoms, at a fixed lattice. The learned potential PET-MAD proposed the forms. Each defect is in its lowest held charge, and a group such as OH is whole unless a note says otherwise. A layer's band edges are calculated apart, in the same functional on a k-mesh, and lined up by the potential at its inner atoms. They are the bulk material's, and lack a thin layer's confinement, though a monolayer's are those of the lone sheet. A crystal's have r²SCAN's shift from spin–orbit coupling, which nothing else has, and a glass's lie in the tails of its bands. Against 10 measured activation energies of H₂'s reaction with dangling bonds and of the H's loss, with zero-point terms, HSE06 was 0.35 eV off on average (16% of their size). That missed our marks, but beat predicting no change between like cases. The others' mean misses were: HISS 0.36 eV (17%), r²SCAN 0.39 eV (18%). At the Si and Ge of a channel, its barriers counted from H₂ in the gas were on average 0.33 eV too low (21%), and its energies to free an H atom 0.48 eV too high (18%). Some of the measured barriers count from H₂ dissolved in the oxide, which could move that first error by 0.1 eV (6%) either way. Those are all in Si, SiGe, SiC or SiO₂, and no other material's, passivant's or step's energy was checked. r²SCAN's anharmonic X–H stretches were on average 2.6% from 12 measured ones, some of them on free surfaces. That failed our check, as it did no better between like cases than predicting no change. Against 10 measured levels of dangling bonds at Si and SiC under SiO₂, HSE06 was 0.58 eV off on average (28% of the gap). That failed our check, as it did no better between like cases than predicting no change. On Si its +1/0 levels were on average 0.31 eV too low (28%), and its 0/−1 levels 0.13 eV too high (12%). On SiC those of a C adatom over a second-layer C, which may not be the measured centre, were 2.01 eV too high (62%). Against 46 measured levels of main-group defects in bulk crystals, placed in the middle of such stacks' channels, HSE06 gave a value for 43, and was 0.13 eV off on average (7% of the gap). That missed our marks, but beat predicting no change between like cases. Against 24 measured levels of transition metals placed likewise, HSE06 was 0.18 eV off on average (13% of the gap). That passed our check. Against 9 measured levels in insulators, which are less surely assigned, HSE06 gave a value for 7, and was 0.54 eV off on average (8% of the insulator's calculated gap), mostly too low. That missed our marks, but beat predicting no change between like cases. Against 36 measured valence offsets at insulators, HSE06 was 0.73 eV off on average (36% of their size), mostly too low. That missed our marks, but beat predicting no change between like cases. HSE06's isotropic hyperfine couplings were a median of 22% from 9 measured ones. That missed our marks, but beat predicting no change between like cases. On SiO₂ on strained Si₀.₇₅Ge₀.₂₅(001): The disorder of so small a cell leaves a built-in field of about 0.5 V/nm in the film, in HSE06, which shifts its levels with depth. The alloy's order has two planes of pure Si and two of half Ge in turn, which a trend with depth will follow. The three planes beside interface 2 have no Ge."}, {"for": ["50%: a dangling bond on Si, backed by two Si and one Ge (a centre of the Pb family), with Si₀.₅Ge₀.₅"], "about": "Plane-wave PAW DFT, with waves that fade out about a cutoff of 510 eV and end at 561, the one k-point (¼, ¼, ¼) and 0.01 eV of Gaussian smearing. The meta-GGA r²SCAN and the screened hybrid HSE06 each relaxed all the atoms, at a fixed lattice. The learned potential PET-MAD proposed the forms. Each defect is in its lowest held charge, and a group such as OH is whole unless a note says otherwise. A layer's band edges are calculated apart, in the same functional on a k-mesh, and lined up by the potential at its inner atoms. They are the bulk material's, and lack a thin layer's confinement, though a monolayer's are those of the lone sheet. A crystal's have r²SCAN's shift from spin–orbit coupling, which nothing else has, and a glass's lie in the tails of its bands. Against 10 measured activation energies of H₂'s reaction with dangling bonds and of the H's loss, with zero-point terms, HSE06 was 0.35 eV off on average (16% of their size). That missed our marks, but beat predicting no change between like cases. The others' mean misses were: HISS 0.36 eV (17%), r²SCAN 0.39 eV (18%). At the Si and Ge of a channel, its barriers counted from H₂ in the gas were on average 0.33 eV too low (21%), and its energies to free an H atom 0.48 eV too high (18%). Some of the measured barriers count from H₂ dissolved in the oxide, which could move that first error by 0.1 eV (6%) either way. Those are all in Si, SiGe, SiC or SiO₂, and no other material's, passivant's or step's energy was checked. r²SCAN's anharmonic X–H stretches were on average 2.6% from 12 measured ones, some of them on free surfaces. That failed our check, as it did no better between like cases than predicting no change. Against 10 measured levels of dangling bonds at Si and SiC under SiO₂, HSE06 was 0.58 eV off on average (28% of the gap). That failed our check, as it did no better between like cases than predicting no change. On Si its +1/0 levels were on average 0.31 eV too low (28%), and its 0/−1 levels 0.13 eV too high (12%). On SiC those of a C adatom over a second-layer C, which may not be the measured centre, were 2.01 eV too high (62%). Against 46 measured levels of main-group defects in bulk crystals, placed in the middle of such stacks' channels, HSE06 gave a value for 43, and was 0.13 eV off on average (7% of the gap). That missed our marks, but beat predicting no change between like cases. Against 24 measured levels of transition metals placed likewise, HSE06 was 0.18 eV off on average (13% of the gap). That passed our check. Against 9 measured levels in insulators, which are less surely assigned, HSE06 gave a value for 7, and was 0.54 eV off on average (8% of the insulator's calculated gap), mostly too low. That missed our marks, but beat predicting no change between like cases. Against 36 measured valence offsets at insulators, HSE06 was 0.73 eV off on average (36% of their size), mostly too low. That missed our marks, but beat predicting no change between like cases. HSE06's isotropic hyperfine couplings were a median of 22% from 9 measured ones. That missed our marks, but beat predicting no change between like cases. For SiO₂ on strained Si₀.₅Ge₀.₅(001), the HSE06 barrier for electrons from Si₀.₅Ge₀.₅ into amorphous SiO₂, as a mean over its interfaces, is 0.70 eV (23%) under one laboratory's measurement. On SiO₂ on strained Si₀.₅Ge₀.₅(001): The disorder of so small a cell leaves a built-in field of about 0.5 V/nm in the film, in HSE06, which shifts its levels with depth."}], "members": [{"member": "0%: a dangling bond on Si, backed by three Si (a centre of the Pb family), with Si", "note": "The stack was built round an H atom at this site, so a larger passivant may have less room than one that was there as the insulator grew.", "HSE06": -1.53, "HISS": -1.7, "r²SCAN": -1.57}, {"member": "25%: a dangling bond on Si, backed by two Si and one Ge (a centre of the Pb family), with Si₀.₇₅Ge₀.₂₅", "note": "The stack was built round an H atom at this site, so a larger passivant may have less room than one that was there as the insulator grew.", "HSE06": -1.52, "HISS": -1.7, "r²SCAN": -1.57}, {"member": "50%: a dangling bond on Si, backed by two Si and one Ge (a centre of the Pb family), with Si₀.₅Ge₀.₅", "note": "At mid-gap HSE06 has the charge −1 when bare, and 0 with the passivant. The stack was built round an H atom at this site, so a larger passivant may have less room than one that was there as the insulator grew.", "HSE06": -1.45, "HISS": -1.7, "r²SCAN": -1.44}], "agreement": {"margin": 0.05, "all methods": {"on_each_member's_sign": {"agree": 3, "disagree": 0}, "on_each_pair's_order": {"agree": 0, "disagree": 0, "too_close_to_tell": 3}}, "HISS against HSE06": {"on_each_member's_sign": {"agree": 3, "disagree": 0}, "on_each_pair's_order": {"agree": 0, "disagree": 0, "too_close_to_tell": 3}, "mean_difference": -0.2, "mean_absolute_difference_as_percent_of_the_mean_size": 13.3, "mean_absolute_difference_in_changes_between_members_as_percent_of_their_mean_size": 100.0}, "r²SCAN against HSE06": {"on_each_member's_sign": {"agree": 3, "disagree": 0}, "on_each_pair's_order": {"agree": 2, "disagree": 0, "too_close_to_tell": 1}, "mean_difference": -0.0267, "mean_absolute_difference_as_percent_of_the_mean_size": 2.2, "mean_absolute_difference_in_changes_between_members_as_percent_of_their_mean_size": 75.0}}}]}